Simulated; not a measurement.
{"formula": "LuNbO4", "space_group": "C2/m", "property": "Seebeck coefficient against doping and temperature", "of": {"carriers": "holes"}, "method": {"name": "Boltzmann equation at a constant relaxation time, on r²SCAN's bands with spin–orbit coupling", "program": "The DFT code and BoltzTraP2 26.3.1", "known_error": "In our only tests with gaps over 1 eV in r²SCAN, on three oxides and TiCoSb, whose gaps reach 2.2 eV, it fell short of all 14 measured coefficients, typically by a third."}, "notes": ["r²SCAN puts lutetium's filled 4f level too high, which may make the holes too heavy. In our tests on 66 wide-gap oxides of Lu, their conductivity mass in r²SCAN was typically 1.5 times that on HSE06's bands, and in 20 it was over twice that.", "BoltzTraP2 interpolated the bands from 139 k-points that symmetry leaves distinct, and misses further points near the edges by about 2 meV.", "Each mass is that of one parabolic band with as many holes and the same conductivity or Seebeck coefficient.", "The values without an axis are for grains of all orientations side by side. In so low a symmetry the axes are the conductivity's principal ones, which are found anew at each doping and temperature.", "While one sign of carrier conducts, the coefficient depends on how the relaxation time changes with energy, and not on its length. The second set of values has scattering in proportion to the density of states, which in doped crystals missed measurements by more, nearly always falling short, and sometimes had the wrong sign.", "Doping only moves the Fermi level in the static crystal's bands, which is crude at 10²¹ per cm³. Phonon drag and polarons are left out, and whether the crystal can be so doped or so heated isn't calculated.", "The remaining notes are on the crystal's structure and ground state.", "In a wide-gap oxide of Ti, V, Nb, Ta, Mo or W, the gap in r²SCAN is typically 0 to 15% below the measured edge of absorption, by our tests."], "caution": "Some of these results are doubtful; see the notes after them.", "structure": {"cell": {"a": 13.281, "b": 3.954, "c": 7.047, "beta": 106.57}, "sites": [["Lu", "4i", 0.1962, 0, 0.2915], ["Nb", "4i", 0.0987, 0, 0.7102], ["O", "4i", 0.0496, 0, 0.3675], ["O", "4i", 0.1332, 0, 0.9779], ["O", "4i", 0.243, 0, 0.6415], ["O", "4i", 0.3753, 0, 0.3069]], "relaxed_in": "r²SCAN", "starting_structure": "a calculated one from the Materials Project"}, "values": {"net_doping_per_cm3": [1e+18, 1e+19, 1e+20, 1e+21], "seebeck_coefficient_microvolt_per_K": {"300 K": [789, 591, 392, 190], "600 K": [840, 642, 444, 245], "900 K": [879, 681, 482, 284]}, "seebeck_coefficient_with_scattering_by_density_of_states_microvolt_per_K": {"300 K": [801, 602, 404, 206], "600 K": [832, 634, 435, 234], "900 K": [860, 661, 463, 263]}, "seebeck_coefficient_by_axis_microvolt_per_K": {"best conducting": {"300 K": [796, 597, 398, 196], "600 K": [839, 641, 442, 243], "900 K": [875, 676, 478, 280]}, "second": {"300 K": [747, 549, 350, 147], "600 K": [828, 629, 431, 237], "900 K": [887, 689, 491, 296]}, "third": {"300 K": [782, 583, 385, 194], "600 K": [880, 681, 483, 288], "900 K": [919, 721, 523, 325]}}, "conductivity_over_relaxation_time_1e18_per_ohm_m_s": {"300 K": [0.0032, 0.032, 0.32, 2.9], "600 K": [0.0021, 0.021, 0.21, 2.0], "900 K": [0.0015, 0.015, 0.15, 1.5]}, "conductivity_over_relaxation_time_by_axis_1e18_per_ohm_m_s": {"best conducting": {"300 K": [0.008, 0.08, 0.79, 7.5], "600 K": [0.0053, 0.053, 0.53, 5.0], "900 K": [0.0038, 0.038, 0.38, 3.7]}, "second": {"300 K": [0.0012, 0.012, 0.11, 0.94], "600 K": [0.00059, 0.0059, 0.059, 0.54], "900 K": [0.00043, 0.0043, 0.043, 0.41]}, "third": {"300 K": [0.00045, 0.0045, 0.044, 0.39], "600 K": [0.00034, 0.0034, 0.034, 0.33], "900 K": [0.0003, 0.003, 0.03, 0.3]}}, "fermi_level_below_the_valence_band_top_eV": {"300 K": [-0.19, -0.13, -0.07, -0.01], "600 K": [-0.43, -0.31, -0.19, -0.07], "900 K": [-0.68, -0.5, -0.32, -0.14]}, "conductivity_mass_in_electron_masses": {"300 K": [8.8, 8.8, 8.9, 9.6], "600 K": [14, 14, 14, 14], "900 K": [18, 19, 19, 19]}, "seebeck_mass_in_electron_masses": {"300 K": [9.9, 9.9, 9.8, 8.8], "600 K": [7.3, 7.3, 7.3, 7.0], "900 K": [6.6, 6.6, 6.6, 6.5]}, "highest_power_factor_over_relaxation_time_1e10_W_per_m_K2_s": {"300 K": 11, "600 K": 12, "900 K": 12}, "doping_at_that_power_factor_per_cm3": {"300 K": 1e+21, "600 K": 1e+21, "900 K": 1e+21}, "seebeck_coefficient_at_that_power_factor_microvolt_per_K": {"300 K": 194, "600 K": 245, "900 K": 284}, "gap_of_these_bands_eV": 3.63}, "ground_state": {"method": "r²SCAN", "program": "dft", "energy_above_hull_meV_per_atom": 85, "magnetic_order": "none"}, "notes_on_the_results": {"notes": ["The holes are so heavy that they may hop rather than move in bands, which the calculation assumes.", "The bands have a gap of 3.63 eV, against a gap of 3.76 eV without spin–orbit coupling.", "Within 0.3 eV of their top, the valence bands have maxima at a point near k = (0.45, 0.39, −0.47) (2 valleys), at the zone-boundary point k = (0.5, 0.5, −0.5) (one valley, 0.10 eV lower), at the zone-boundary point k = (0.5, 0.5, 0) (one valley, 0.16 eV lower) and at a point near k = (0.51, 0.34, 0.4) (4 valleys, 0.23 eV lower). Here k is in the reciprocal axes of the conventional cell. Valleys with a barrier of under 15 meV between them count as one.", "The highest power factor is sought among the dopings of 10¹⁷ to 10²¹ per cm³ that give the coefficient the carriers' own sign, and leave the Fermi level within 0.5 eV of the gap. At 600 and 900 K it is still rising at one of those limits.", "The remaining notes are on the crystal's structure and ground state.", "The crystal lies 85 meV per atom above another structure of this formula, one from the Materials Project in space group C2/c."]}, "run_times": {"this_property": ["r²SCAN+SOC single point with band energies, 2 runs (12 atoms, 72 k-points): 15 s (bands at 107 k-points) and 24 s (bands at 72 k-points) on 16 vCPUs.", "BoltzTraP2, band interpolation and Boltzmann transport (12 atoms, 19 bands, 139 irreducible k-points): 6 s on 4 vCPUs (Intel Xeon).", "BoltzTraP2, band interpolation and search for valleys (12 atoms, 19 bands, 139 irreducible k-points): 2 s on 4 vCPUs (Intel Xeon).", "Together these used 11 vCPU-minutes."]}}